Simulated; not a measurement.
{"formula": "Cs2Al2O(PO4)2", "space_group": "P-1", "property": "lattice thermal conductivity", "of": {"temperature_K": 300}, "method": {"name": "the phonons' Boltzmann equation with three-phonon, four-phonon and isotope scattering, and wave-like tunnelling between branches, on forces from r²SCAN", "program": "The DFT code, and phono3py 4.13, with our own scripts for the force constants, the four-phonon rates and the isotopes' scattering", "known_error": "In our test of r²SCAN near 300 K on 44 crystals that are bonded in three dimensions, it lay typically 13% above single crystals' measured values and 50% above polycrystals', and one in ten was off by a factor of 2. Our first tests had four-phonon rates from the quartic constants alone. With this record's method, on r²SCAN's or r²SCAN+rVV10's forces from the DFT code, 68 crystals' conductivities near 300 K lay a median of 12% above their measured values, and missed them by a factor of 1.3 on average. Most of those have no molecular ion."}, "notes": ["The crystal is taken as perfectly ordered, and any mixing of its elements on one kind of site, as in a solid solution, would usually lower the conductivity, and greatly if their masses differ widely.", "The conductivity is a mean over directions, for the perfect lattice as it is at 0 K, whether or not that survives to this temperature.", "The force constants were fitted to the forces in 142 randomly displaced supercells, with Born charges found by perturbation theory with r²SCAN.", "The strongest bonds set the cubic forces' share, which says little of a loosely held atom.", "The carriers' medians are weighted by the heat that each mode carries, and that of the free path needn't be the product of the other two. These medians follow whichever modes still carry the heat, so more scattering can raise them.", "The carriers' speed along a direction is only its part that way, and the figures that name no direction are of the mean.", "Branches are counted from the lowest at each wavevector.", "The phonons' mesh has 539 wavevectors, and a listed mode's share of the heat is that of all its equivalent wavevectors together. The modes nearest Γ also stand for the longer waves that the mesh misses, so their shares, and those of the lowest frequencies, depend on the mesh.", "Tunnelling between branches is in the conductivity, and is left out of the shares of the heat and of the medians.", "Wavevectors q are in the reciprocal axes of the conventional cell.", "The remaining notes are on the crystal's structure and ground state.", "The gap in r²SCAN is typically 20 to 30% too narrow, by our tests."], "structure": {"cell": {"a": 4.928, "b": 7.148, "c": 8.073, "alpha": 96.43, "beta": 106.9, "gamma": 108.73}, "sites": [["Cs", "2i", 0.2278, 0.7983, 0.6504], ["Al", "2i", 0.1525, 0.2362, 0.969], ["P", "2i", 0.384, 0.6488, 0.2256], ["O", "1a", 0, 0, 0], ["O", "2i", 0.0893, 0.696, 0.2002], ["O", "2i", 0.2804, 0.4143, 0.1724], ["O", "2i", 0.4001, 0.2643, 0.5876], ["O", "2i", 0.4805, 0.2605, 0.9125]], "relaxed_in": "r²SCAN", "starting_structure": "a calculated one from the Materials Project"}, "values": {"conductivity_W_per_m_K": 1.5, "conductivity_by_axis_W_per_m_K": {"a": 1.9, "b": 1.9, "c": 0.82}, "principal_conductivities_W_per_m_K": [0.69, 1.8, 2.1], "isotopically_pure_conductivity_W_per_m_K": 1.5, "conductivity_in_100_nm_grains_W_per_m_K": 1.4, "conductivity_by_axis_within_one_100_nm_grain_W_per_m_K": {"a": 1.7, "b": 1.8, "c": 0.73}, "frequency_below_which_heat_is_carried_in_100_nm_grains_cm-1": {"50%": 131, "90%": 521}, "percent_of_heat_by_the_lowest_three_branches_in_100_nm_grains": 33, "lattice_thermal_diffusivity_mm2_per_s": 0.92, "isochoric_heat_capacity_MJ_per_m3_K": 1.66, "heat_carriers": {"median_free_path_nm": 2.8, "median_speed_km_per_s": 2.1, "median_lifetime_ps": 1.3, "percent_of_heat_capacity_that_carries_half_the_heat": 7.3}, "heat_carriers_along_the_best_direction": {"median_speed_km_per_s": 1.8, "median_lifetime_ps": 1.1, "percent_of_heat_capacity_that_carries_half_the_heat": 4.9}, "heat_carriers_along_the_worst_direction": {"median_speed_km_per_s": 1.5, "median_lifetime_ps": 5.1, "percent_of_heat_capacity_that_carries_half_the_heat": 0.39}, "frequency_below_which_heat_is_carried_cm-1": {"50%": 98, "90%": 477}, "percent_of_heat_by_frequency_cm-1": {"0 to 100": 50, "100 to 200": 18, "200 to 300": 12, "300 to 400": 8, "400 to 500": 3, "500 to 600": 5, "600 to 700": 3, "over 700": 2}, "percent_of_heat_by_branch": {"1": 15, "2": 14, "3": 10, "4": 3, "5": 2, "6": 2, "7 to 45": 54}, "modes_that_carry_the_most_heat": [{"branch": 3, "at": "q = (1/11, 0, 0)", "equivalent_wavevectors": 2, "frequency_cm-1": 29, "speed_km_per_s": 3.9, "lifetime_ps": 16, "percent_of_heat": 2.0}, {"branch": 1, "at": "q = (0, 0, 1/7)", "equivalent_wavevectors": 2, "frequency_cm-1": 13, "speed_km_per_s": 2.4, "lifetime_ps": 36, "percent_of_heat": 1.7}, {"branch": 3, "at": "q = (0, 0, 1/7)", "equivalent_wavevectors": 2, "frequency_cm-1": 21, "speed_km_per_s": 3.5, "lifetime_ps": 16, "percent_of_heat": 1.5}, {"branch": 2, "at": "q = (1/11, −1/7, 0)", "equivalent_wavevectors": 2, "frequency_cm-1": 23, "speed_km_per_s": 3.4, "lifetime_ps": 12, "percent_of_heat": 1.4}, {"branch": 2, "at": "q = (0, 1/7, 0)", "equivalent_wavevectors": 2, "frequency_cm-1": 17, "speed_km_per_s": 2.2, "lifetime_ps": 25, "percent_of_heat": 1.2}, {"branch": 3, "at": "q = (1/11, −1/7, 0)", "equivalent_wavevectors": 2, "frequency_cm-1": 32, "speed_km_per_s": 3.8, "lifetime_ps": 8.3, "percent_of_heat": 1.1}, {"branch": 2, "at": "q = (1/11, 0, 0)", "equivalent_wavevectors": 2, "frequency_cm-1": 21, "speed_km_per_s": 3.6, "lifetime_ps": 8.7, "percent_of_heat": 1.0}, {"branch": 2, "at": "q = (1/11, −1/7, 1/7)", "equivalent_wavevectors": 2, "frequency_cm-1": 24, "speed_km_per_s": 3.3, "lifetime_ps": 12, "percent_of_heat": 0.9}], "heat_capacity_weighted_anharmonic_linewidth_percent_of_frequency": 3.4, "cubic_forces_at_classical_thermal_displacements_percent_of_harmonic": 14, "four_phonon_percent_of_heat_carrying_phonons_scattering": 10, "tunnelling_percent_of_conductivity": 18}, "ground_state": {"method": "r²SCAN", "program": "dft", "energy_above_hull_meV_per_atom": 0, "magnetic_order": "none"}, "notes_on_the_results": {"notes": ["The isotopes' scattering is by Tamura's formula, with each atom's density of modes from our own sum over 22,222 wavevectors, in place of phono3py's widths.", "The four-phonon rates are our own sum of the golden rule. Beside the quartic constants, their amplitude has the cubic ones in second order, which cancel much of the quartic term where stiff bonds swing.", "Resonances, which the three-phonon rates already count, are subtracted from the four-phonon ones, and a rate that then falls below zero is set to zero.", "The direction of the lowest principal value lies 3° from the normal to a and b.", "The conductivity would be 10% higher without four-phonon scattering, and unchanged in the relaxation-time approximation.", "Our own correction for the longest sound waves, which phono3py's mesh samples poorly, gives 7% of the conductivity.", "The grains' walls are taken to scatter every phonon. The conductivity in grains includes 0.27 W/(m K) of tunnelling, which was calculated again with the walls' scattering added to the modes' widths. The values by axis within one grain include tunnelling.", "Tunnelling isn't calculated again for the mean values without four-phonon scattering and with one isotope of each element, but is held at 0.27 W/(m K).", "By the fitted force constants, the lowest optical mode at Γ is 40 cm⁻¹, moving the atoms mostly along a, with 80% of its kinetic energy on Cs and 17% on O; and the lowest mode of the waves that double the cell, at q = (1/2, 1/2, 1/2), is 23 cm⁻¹, with 57% of its kinetic energy on Cs and 29% on O. Under 40 cm⁻¹ the fit can be off by tens of cm⁻¹, and can hide a weak instability. A mode can be low because its atoms are heavy, so these shares needn't show which atom is held most loosely.", "A separate calculation of its harmonic spectrum, by frozen waves, found no imaginary mode at its own wavevectors."]}, "run_times": {"this_property": ["Drawing of randomly displaced supercells: 2 s on 4 vCPUs (Intel Xeon).", "r²SCAN single point, 82 runs: from 8 s (75 atoms, 3 k-points) to 16 s (75 atoms, 6 k-points) on 16 vCPUs, summing to 16 min.", "r²SCAN single point, 64 runs: from 14 s (45 atoms, 4 k-points) to 28 s (45 atoms, 2×2×2 k-mesh) on 4 vCPUs (AMD EPYC), summing to 23 min.", "r²SCAN DFPT permittivity and Born charges with their ground state (15 atoms, 48 k-points, further k-points of its own for the field's response): 17 s on 16 vCPUs (AMD EPYC).", "phono3py and our own script, phonon Boltzmann transport with three-phonon scattering and randomly sampled four-phonon processes, after a fit of force constants to given forces (15 atoms, 539 three-phonon q-points): 13 min on 16 vCPUs (AMD EPYC).", "Together these used 9.2 vCPU-hours."]}}